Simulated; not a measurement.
{"formula": "La12GeSi5", "space_group": "Immm", "property": "altermagnetism and spin splitting", "method": {"name": "r²SCAN", "program": "dft", "known_error": "Its classing of a given order agreed with a second analysis for all 137 antiferromagnets in our tests, so it is as sure as the calculated order and structure."}, "caution": "The crystal's structure or ground state is in some doubt; see the notes after the results.", "structure": {"cell": {"a": 9.774, "b": 10.267, "c": 10.693}, "sites": [["La", "8l", 0, 0.1986, 0.2611], ["La", "8m", 0.2849, 0, 0.178], ["La", "8n", 0.237, 0.3189, 0], ["Ge", "2a", 0, 0, 0], ["Si", "2c", 0.5, 0.5, 0], ["Si", "4h", 0, 0.3812, 0.5], ["Si", "4j", 0.5, 0, 0.3887]], "relaxed_in": "r²SCAN", "starting_structure": "a calculated one from the Alexandria database"}, "values": {"is_altermagnet": false, "largest_spin_moment_within_a_sphere_μB": 0.15}, "ground_state": {"method": "r²SCAN", "program": "dft", "energy_above_hull_meV_per_atom": 48, "magnetic_order": "antiferromagnetic", "kind_of_order_is_decided_in_this_method": false}, "notes_on_the_results": {"notes": ["In the calculated order, spins are opposed in all of the La1–La1 pairs at 4.08 Å and in all at 5.00 Å. An element's sites are numbered as they come in the structure. The real crystal's pattern can be another.", "It isn't an altermagnet, since an inversion takes one spin's atoms to the other's, which makes the two spins' bands the same at every k-point. None of the orders that were searched is one.", "The remaining notes are on the crystal's structure and ground state.", "The magnetic order is undecided, since the lowest states are too close to rank with confidence. DFT often gives a metal weak moments that the real one lacks, so this one's may not be real."]}}